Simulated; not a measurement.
{"formula": "Zn2CoO4", "space_group": "P4_122", "property": "magnetic ordering temperature, exchange couplings and magnons", "method": {"name": "r²SCAN+U (U = 2.3 eV on Co) fit to collinear orders' energies, with a classical Monte Carlo", "program": "The DFT code and UppASD 6.0.2", "known_error": "On oxides and fluorides with a U it was mostly too low, and came within a quarter of the measured ordering temperature for 7 of 9 in our first test but only 1 of 11 in a second, where it gave 0.1 to 2 times the measured one, and it was far too high for a ferromagnetic iodide."}, "notes": ["The couplings are from the energies of collinear orders, with the relaxed crystal held. 18 runs were made, in cells of up to 56 atoms. The k-meshes have 16 to 36 points.", "The magnons are from linear spin-wave theory without anisotropy.", "The Curie–Weiss temperature is much rougher than an ordering temperature, and can have the wrong sign where couplings compete.", "A coupling's neighbours are the number of such pairs that an atom of its first site has, on average.", "With the same couplings, quantum spins S would have mean-field and Curie–Weiss temperatures (S + 1)/S times as large as these classical ones.", "With a U the couplings and magnons may still be too strong. Classical spins order too low, which can hide that in the temperature.", "The remaining notes are on the crystal's structure and ground state.", "In our tests on oxides, the gap in r²SCAN with a U missed measured ones by 0.5 eV on average, and was about as often too wide as too narrow.", "r²SCAN+U can choose the wrong magnetic order, or give one to a crystal that really has none."], "caution": "Some of these results are doubtful; see the notes after them.", "values": {"neel_temperature_K": 14, "mean_field_temperature_K": 20, "curie_weiss_temperature_K": 1.2, "model_keeps_the_order": true, "magnon_bandwidth_meV": 16, "fastest_magnon_speed_km_per_s": 3.3, "slowest_magnon_speed_km_per_s": 2.3, "mean_spins_with_what_they_induce_μB": {"Co": 1.0}, "chief_couplings": [{"pair": "Co–Co", "distance_Å": 2.87, "neighbours": 2, "spins": "opposed", "J_meV": -1.06}, {"pair": "Co–Co", "distance_Å": 4.99, "neighbours": 2, "spins": "parallel", "J_meV": 0.63}, {"pair": "Co–Co", "distance_Å": 5.09, "neighbours": 2, "spins": "parallel", "J_meV": 0.61}, {"pair": "Co–Co", "distance_Å": 5.09, "neighbours": 4, "spins": "opposed", "J_meV": -0.1}, {"pair": "Co–Co", "distance_Å": 5.86, "neighbours": 2, "spins": "parallel", "J_meV": 0.12}, {"pair": "Co–Co", "distance_Å": 6.48, "neighbours": 2, "spins": "opposed", "J_meV": 0.06}]}, "structure": {"cell": {"a": 5.862, "c": 8.211}, "sites": [["Zn", "4a", 0, 0.25, 0], ["Zn", "4c", 0.2505, 0.2505, 0.375], ["Co", "4b", 0.5, 0.2574, 0], ["O", "8d", 0.033, 0.2735, 0.7498], ["O", "8d", 0.2718, 0.4824, 0.9813]], "relaxed_in": "r²SCAN+U (U = 2.3 eV on Co)", "starting_structure": "a calculated one from the Alexandria database"}, "ground_state": {"method": "r²SCAN+U", "program": "dft", "energy_above_hull_meV_per_atom": 79, "magnetic_order": "antiferromagnetic"}, "notes_on_the_results": {"notes": ["They are fitted to E = −Σ J e·e over pairs of unit vectors, so a positive J favours parallel spins. There are 7 couplings, out to 6.5 Å, which take in those of longer bonds. Of the couplings, 1 is too small to tell from none, and taken as none. The fit misses the energies by 0.04 meV per spin, where those energies span 3.7 meV per spin. So large a misfit could hide weak couplings that matter, so the results are rough.", "All of one atom's couplings add up to: Co +5.14 meV. In such a sum each counts as positive where it favours this order. In the model, parallel spins lie 2.4 meV per spin above this order, with the structure held.", "In the model this order is stable against every small turn, so no spiral, canting or other order lies lower."]}, "run_times": {"this_property": ["r²SCAN+U single point, 2 runs (28 atoms, 36 k-points, spin-polarised): 36 to 38 s each on 4 vCPUs (AMD EPYC).", "r²SCAN+U single point, 16 runs (spin-polarised): from 16 s (28 atoms, 36 k-points) to 40 s (56 atoms, 16 k-points) on 16 vCPUs (AMD EPYC), summing to 8.2 min.", "UppASD, classical Heisenberg Monte Carlo temperature scan with the model's ground state and spin waves (4 spins and 28 couplings per cell, supercells of some thousands of spins): 17 s on 16 vCPUs (AMD EPYC).", "Together these used 2.4 vCPU-hours."]}}